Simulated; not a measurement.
{"formula": "BaGaAlTe4", "space_group": "P4/nbm", "property": "infrared spectrum", "method": {"name": "r²SCAN+rVV10, from the harmonic vibrations at Γ and the Born charges, with the response to a field in r²SCAN", "program": "dft", "known_error": "In our tests of r²SCAN on 200 measured infrared and Raman lines of 41 crystals, half of the frequencies were within 1.6% and nine in ten within 7%, soft ones worst, but no intensity was compared with a measurement."}, "notes": ["By symmetry, the optical modes are 2A1g + B1g + 4B2g + 6Eg, seen in Raman spectra alone; 4A2u + 5Eu, seen in infrared spectra alone; and A1u + 2A2g + 2B1u + B2u, seen in neither.", "Only a few kinds of bond are examined in naming a mode's motion, so it may also stretch others.", "The lines are at their harmonic, transverse frequencies. Stability away from Γ wasn't calculated. Intensities are areas, averaged over directions and for a mole of the formula as it's written. A relative one has the largest as 100, and is null where symmetry forbids the line. Brackets give the direction of the field that is absorbed. Only the main shares of the kinetic energy are given.", "The values leave out spin–orbit coupling.", "The remaining notes are on the crystal's structure and ground state.", "The gap in r²SCAN+rVV10 is typically 20 to 30% too narrow, by our tests.", "With spin–orbit coupling a gap in r²SCAN+rVV10 is usually too narrow, so it needn't be nearer the real one than the gap without."], "caution": "Some of these results are doubtful; see the notes after them.", "structure": {"origin_choice": 2, "cell": {"a": 8.511, "c": 6.724}, "sites": [["Ba", "2a", 0.25, 0.25, 0], ["Ga", "2c", 0.75, 0.25, 0], ["Al", "2d", 0.75, 0.25, 0.5], ["Te", "8m", 0.0812, 0.9188, 0.2525]], "relaxed_in": "r²SCAN+rVV10", "starting_structure": "a calculated one, made by putting other elements into a structure from the Materials Project or the Crystallography Open Database and relaxing it with the learned potential PET-OMat"}, "values": {"infrared_active_lines": 9, "strongest_line_cm-1": 333, "its_intensity_km_per_mol": 487, "total_intensity_km_per_mol": 1612, "highest_polar_longitudinal_frequency_cm-1": 354, "lines": [{"frequency_cm-1": 30, "symmetry": "A2g", "relative_intensity": null, "raman_active": false, "kinetic_energy": "Ba 56%, Te 44%"}, {"frequency_cm-1": 48, "symmetry": "Eg", "relative_intensity": null, "raman_active": true, "kinetic_energy": "Te 65%, Ba 17%"}, {"frequency_cm-1": 55, "symmetry": "B2g", "relative_intensity": null, "raman_active": true, "kinetic_energy": "Te 80%, Ga 17%"}, {"frequency_cm-1": 63, "symmetry": "B2u", "relative_intensity": null, "raman_active": false, "kinetic_energy": "Te 100%"}, {"frequency_cm-1": 64, "symmetry": "Eu (⊥ c)", "relative_intensity": 1, "raman_active": false, "kinetic_energy": "Te 59%, Ba 24%, Ga 18%"}, {"frequency_cm-1": 66, "symmetry": "A2u (∥ c)", "relative_intensity": 4, "raman_active": false, "kinetic_energy": "Ba 73%, Te 19%"}, {"frequency_cm-1": 69, "symmetry": "Eg", "relative_intensity": null, "raman_active": true, "kinetic_energy": "Te 58%, Ba 24%, Ga 16%"}, {"frequency_cm-1": 76, "symmetry": "Eu (⊥ c)", "relative_intensity": 5, "raman_active": false, "kinetic_energy": "Te 76%"}, {"frequency_cm-1": 82, "symmetry": "B1g", "relative_intensity": null, "raman_active": true, "kinetic_energy": "Te 100%"}, {"frequency_cm-1": 85, "symmetry": "A2g", "relative_intensity": null, "raman_active": false, "kinetic_energy": "Te 56%, Ba 44%"}, {"frequency_cm-1": 85, "symmetry": "Eg", "relative_intensity": null, "raman_active": true, "kinetic_energy": "Te 93%"}, {"frequency_cm-1": 88, "symmetry": "A1u", "relative_intensity": null, "raman_active": false, "kinetic_energy": "Te 100%"}, {"frequency_cm-1": 97, "symmetry": "Eg", "relative_intensity": null, "raman_active": true, "kinetic_energy": "Ba 52%, Te 40%"}, {"frequency_cm-1": 106, "symmetry": "Eu (⊥ c)", "relative_intensity": 36, "raman_active": false, "kinetic_energy": "Te 54%, Ba 45%"}, {"frequency_cm-1": 111, "symmetry": "B2g", "relative_intensity": null, "raman_active": true, "kinetic_energy": "Te 87%"}, {"frequency_cm-1": 112, "symmetry": "A2u (∥ c)", "relative_intensity": 0, "raman_active": false, "kinetic_energy": "Te 84%"}, {"frequency_cm-1": 120, "symmetry": "B1u", "relative_intensity": null, "raman_active": false, "kinetic_energy": "Te 100%"}, {"frequency_cm-1": 125, "symmetry": "A1g", "relative_intensity": null, "raman_active": true, "kinetic_energy": "Te 100%"}, {"frequency_cm-1": 145, "symmetry": "B1u", "relative_intensity": null, "raman_active": false, "kinetic_energy": "Te 100%"}, {"frequency_cm-1": 147, "symmetry": "A1g", "relative_intensity": null, "raman_active": true, "kinetic_energy": "Te 100%"}, {"frequency_cm-1": 180, "symmetry": "Eu (⊥ c)", "relative_intensity": 17, "raman_active": false, "kinetic_energy": "Ga 67%, Te 29%", "motion": "stretches Ga–Te"}, {"frequency_cm-1": 186, "symmetry": "Eg", "relative_intensity": null, "raman_active": true, "kinetic_energy": "Ga 64%, Te 30%", "motion": "stretches Ga–Te"}, {"frequency_cm-1": 200, "symmetry": "B2g", "relative_intensity": null, "raman_active": true, "kinetic_energy": "Ga 72%, Te 23%", "motion": "stretches Ga–Te"}, {"frequency_cm-1": 201, "symmetry": "A2u (∥ c)", "relative_intensity": 85, "raman_active": false, "kinetic_energy": "Ga 74%, Te 20%", "motion": "stretches Ga–Te"}, {"frequency_cm-1": 291, "symmetry": "Eu (⊥ c)", "relative_intensity": 83, "raman_active": false, "kinetic_energy": "Al 83%", "motion": "stretches Al–Te"}, {"frequency_cm-1": 304, "symmetry": "Eg", "relative_intensity": null, "raman_active": true, "kinetic_energy": "Al 81%", "motion": "stretches Al–Te"}, {"frequency_cm-1": 326, "symmetry": "B2g", "relative_intensity": null, "raman_active": true, "kinetic_energy": "Al 86%", "motion": "stretches Al–Te"}, {"frequency_cm-1": 333, "symmetry": "A2u (∥ c)", "relative_intensity": 100, "raman_active": false, "kinetic_energy": "Al 87%", "motion": "stretches Al–Te"}]}, "ground_state": {"method": "r²SCAN+rVV10", "program": "dft", "energy_above_hull_meV_per_atom": 0, "magnetic_order": "none"}, "notes_on_the_results": {"notes": ["The second strongest line, at 201 cm⁻¹, is 85% as strong as the strongest, so a small error could make them change places.", "The Born charges, as means over directions and each element's atoms, are 2.59 for Ba, 2.42 for Ga, 2.60 for Al and −1.90 for Te. A line's dipole needn't follow from the mean Born charges, since their principal values run from 1.70 to 3.04 for Ba, from 1.83 to 4.15 for Al and from −2.32 to −1.53 for Te."]}, "run_times": {"this_property": ["r²SCAN+rVV10 finite-difference Γ-point phonons with their ground state (14 atoms, 54 k-points): 73 s on 16 vCPUs (AMD EPYC).", "r²SCAN DFPT permittivity and Born charges with their ground state (14 atoms, 54 k-points, further k-points of its own for the field's response): 64 s on 16 vCPUs (AMD EPYC).", "Together these used 37 vCPU-minutes."]}}